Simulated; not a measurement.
{"formula": "SrAg2GeSe4", "space_group": "I222", "property": "infrared spectrum", "method": {"name": "r²SCAN+rVV10, from the harmonic vibrations at Γ and the Born charges, with the response to a field in r²SCAN", "program": "dft", "known_error": "In our tests of r²SCAN on 200 measured infrared and Raman lines of 41 crystals, half of the frequencies were within 1.6% and nine in ten within 7%, soft ones worst, but no intensity was compared with a measurement."}, "notes": ["By symmetry, the optical modes are 4A, seen in Raman spectra alone; and 5B1 + 6B2 + 6B3, seen in both Raman and infrared spectra.", "Only a few kinds of bond are examined in naming a mode's motion, so it may also stretch others.", "The lines are at their harmonic, transverse frequencies. Stability away from Γ wasn't calculated. Intensities are areas, averaged over directions and for a mole of the formula as it's written. A relative one has the largest as 100, and is null where symmetry forbids the line. Brackets give the direction of the field that is absorbed. Only the main shares of the kinetic energy are given.", "The remaining notes are on the crystal's structure and ground state.", "r²SCAN+rVV10 puts Cu's and Ag's filled d levels too high, so such a compound's gap is typically 0.6 to 1.1 eV too narrow, and can close."], "caution": "Some of these results are doubtful; see the notes after them.", "values": {"infrared_active_lines": 17, "strongest_line_cm-1": null}, "structure": {"cell": {"a": 7.098, "b": 7.181, "c": 7.883}, "sites": [["Ag", "4i", 0, 0, 0.3111], ["Sr", "2b", 0.5, 0, 0], ["Ge", "2d", 0, 0.5, 0], ["Se", "8k", 0.1927, 0.3061, 0.1685]], "relaxed_in": "r²SCAN+rVV10", "starting_structure": "a calculated one, made by putting other elements into a structure from the Materials Project or the Crystallography Open Database and relaxing it with the learned potential PET-OMat"}, "ground_state": {"method": "r²SCAN+rVV10", "program": "dft", "energy_above_hull_meV_per_atom": 0, "magnetic_order": "none"}, "notes_on_the_results": {"notes": ["In r²SCAN+rVV10 the least direct gap is only 0.24 eV, under our limit of 0.3 eV, below which the response to a field may not be converged. So the spectrum's numbers are only as calculated, and none but the number of lines counts as a value.", "The Born charges, as means over directions and each element's atoms, are 1.14 for Ag, 2.74 for Sr, 2.64 for Ge and −1.92 for Se. A line's dipole needn't follow from the mean Born charges, since their principal values run from 0.61 to 1.54 for Ag and from −2.45 to −1.45 for Se.", "The highest longitudinal wave lies at 290 cm⁻¹."]}, "run_times": {"this_property": ["r²SCAN+rVV10 finite-difference Γ-point phonons with their ground state (8 atoms, 192 k-points): 65 s on 16 vCPUs (AMD EPYC).", "r²SCAN DFPT permittivity and Born charges with their ground state (8 atoms, 192 k-points, further k-points of its own for the field's response): 53 s on 16 vCPUs (AMD EPYC).", "Together these used 31 vCPU-minutes."]}}